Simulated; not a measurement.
{"formula": "C20H14SSe", "space_group": "P-1", "property": "spin–orbit splittings at the band edges", "method": {"name": "r²SCAN with spin–orbit coupling", "program": "dft", "known_error": "In our tests on 11 semiconductors with no atom heavier than tellurium, r²SCAN's split-off energies were typically 5% under the measured ones (in Carrier and Wei, arXiv:cond-mat/0403409), while its gaps are usually too narrow, and its spin splittings have had only one test against measurement (Sakano et al., arXiv:1205.3005)."}, "notes": ["The bands, and so the gap, were made self-consistent with spin–orbit coupling, with no atom moved.", "The crystal has an inversion, which with time reversal keeps every level twofold, so no band's spins are split.", "Coordinates of k are in the reciprocal axes of the conventional cell.", "The remaining notes are on the crystal's structure and ground state.", "In a crystal of molecules, the gap in r²SCAN+rVV10 was typically 35 to 45% narrower than by G₀W₀ in our tests."], "values": {"r²SCAN_gap_without_the_coupling_eV": 3.74, "r²SCAN_gap_with_the_coupling_eV": 3.74, "valence_top_at": "near k = (0.29, −0.33, 0.58)", "conduction_bottom_at": "zone-boundary point k = (0, 0, 0.5)", "valence_spin_splitting_meV": 0, "valence_spin_splitting_coefficient_α_eV_Å": 0, "conduction_spin_splitting_meV": 0, "conduction_spin_splitting_coefficient_α_eV_Å": 0}, "structure": {"cell": {"a": 8.069, "b": 8.05, "c": 12.824, "alpha": 82.1, "beta": 73.32, "gamma": 67.46}, "sites": [["C", "2i", 0.0183, 0.38, 0.2777], ["C", "2i", 0.0219, 0.2851, 0.707], ["C", "2i", 0.0216, 0.7662, 0.9863], ["C", "2i", 0.0514, 0.3166, 0.1635], ["C", "2i", 0.0595, 0.8449, 0.2683], ["C", "2i", 0.0815, 0.5409, 0.2585], ["C", "2i", 0.0773, 0.7034, 0.881], ["C", "2i", 0.1246, 0.1307, 0.424], ["C", "2i", 0.1621, 0.1896, 0.9544], ["C", "2i", 0.1598, 0.229, 0.3284], ["C", "2i", 0.236, 0.2746, 0.1026], ["C", "2i", 0.2443, 0.8008, 0.2104], ["C", "2i", 0.2662, 0.498, 0.1975], ["C", "2i", 0.2717, -0.0045, 0.4568], ["C", "2i", 0.2921, 0.209, -0.0011], ["C", "2i", 0.3431, 0.1914, 0.2662], ["C", "2i", 0.3484, 0.6261, 0.1744], ["C", "2i", 0.3595, 0.3048, 0.1621], ["C", "2i", 0.4529, 0.9596, 0.3951], ["C", "2i", 0.4897, 0.0592, 0.2996], ["H", "2i", -0.0157, 0.158, 0.4734], ["H", "2i", 0.0214, 0.0187, 0.7048], ["H", "2i", 0.1212, 0.7816, 1.022], ["H", "2i", 0.1653, 0.2502, 0.6609], ["H", "2i", 0.2038, 0.1418, 0.8727], ["H", "2i", 0.2211, 0.6709, 0.8351], ["H", "2i", 0.2488, 0.6377, 0.4288], ["H", "2i", 0.246, 0.9183, 0.532], ["H", "2i", 0.3063, 0.9028, 0.1937], ["H", "2i", 0.4362, 0.1722, 0.9532], ["H", "2i", 0.3688, 0.9654, 0.7483], ["H", "2i", 0.4926, 0.5899, 0.1284], ["H", "2i", 0.4356, 0.1445, 0.5767], ["H", "2i", 0.5024, 0.273, 0.1131], ["Se", "2i", 0.2465, 0.5688, 0.6448], ["S", "2i", 0.2668, 0.4802, 0.4857]], "relaxed_in": "r²SCAN+rVV10", "starting_structure": "a measured one from the Crystallography Open Database"}, "ground_state": {"method": "r²SCAN+rVV10", "program": "dft", "energy_above_hull_meV_per_atom": 175, "magnetic_order": "none"}, "notes_on_the_results": {"notes": ["Without the coupling, neither edge is a threefold level that lies clear of the other bands, so no split-off energy is given.", "The remaining notes are on the crystal's structure and ground state.", "Its volume ends 6% smaller than in the measured structure from which it began. The calculation leaves out thermal and zero-point expansion."]}, "run_times": {"this_property": ["r²SCAN single point, 2 runs (72 atoms): 18 s (18 k-points) and 31 s (60 k-points) on 16 vCPUs (Intel Xeon).", "r²SCAN single point with band energies, 2 runs (72 atoms, 18 k-points): 60 s (bands at 95 k-points) and 72 s (bands at 92 k-points) on 16 vCPUs (Intel Xeon).", "r²SCAN+SOC single point with band energies (72 atoms, 18 k-points, with a search for the band edges over many further k-points): 68 s on 16 vCPUs (Intel Xeon).", "Together these used 66 vCPU-minutes."]}}